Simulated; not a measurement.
{"formula": "ScAl7N8", "space_group": "Cm", "property": "a dopant's or impurity's charge states, levels and formation energy", "of": {"defect": "Ag on Al's site", "site": ["Al", "2a", 0.5068, 0, 0.0055]}, "series": ["Guests on Al's site in ScAl7N8 (Cm)", "Ag on Al's site in different crystals"], "results": {"r²SCAN": {"method": {"name": "r²SCAN supercell at one k-point, searched from several starting structures in PBEsol, corrected for its size, and set against HSE06's band edges, with the energies of the states that are stable or nearly so from a larger supercell of 128 atoms", "program": "VASP 6.6.1 for the supercells and the alignment of the band edges, and our DFT code for the host's permittivities, gap in HSE06 and competing phases, with our own scripts for the search, the relaxations and the size correction", "known_error": "As it's run here, against 33 measured levels of 4d and 5d metals on a site (21 in Si or Ge), this method was 0.18 eV off on average, or 14% of the gap (35% at worst), and mostly too high, where guessing mid-gap is 26% off. Any that it didn't find in the gap (5) count as at its edge. That passed our mark. The tests of the method as it's run here weren't blind: the calculation, and our rules for which values count, were refined after results on those cases had been seen, though nothing was fitted to them. Localised holes have come out as much as 0.8 eV too deep, which for Zn in Ga₂O₃ was 108% of the measured depth. Formation energies were checked only for 8 interstitial 3d metals in Si, and were 0.43 eV (16%) from measured ones on average, and mostly too low.", "formation_energies": "They are VASP's, all lowered by 0.07 eV, which is our DFT code's difference from it on single points at a charge of −2, each with its own elements. That is because VASP's PAW files here are lighter."}, "values": {"host_band_gap_in_HSE06_eV": 5.35, "stable_charges": [2, 1, 0, -1, -2], "transition_levels": [{"charges": "+2/+1", "above_valence_band_eV": 0.36, "below_conduction_band_eV": 4.98}, {"charges": "+1/0", "above_valence_band_eV": 1.06, "below_conduction_band_eV": 4.29}, {"charges": "0/-1", "above_valence_band_eV": null, "below_conduction_band_eV": null}, {"charges": "-1/-2", "rests_on": "the carrier's orbital in the distorted cell without it, which avoids self-interaction", "above_valence_band_eV": 2.54, "below_conduction_band_eV": 2.8, "kind": "hole localised at the defect"}], "formation_energy_with_fermi_level_at_valence_band_top_eV": {"+4": 4.27, "+3": 4.5, "+2": 4.08, "+1": 4.44, "0": 5.5, "-1": 7.26, "-2": 9.81}, "formation_energy_with_fermi_level_in_mid_gap_eV": 4.46, "growth_for_these_energies": {"favours_the_defect": "most", "chemical_potentials_from_elements_at_0_K_eV": {"Ag": 0.0, "Al": -2.23}, "in_equilibrium_with": ["the phases into which the crystal would decompose, in its place", "elemental Ag", "N₂ gas at 1000 K and 1 bar", "solid AlN from the Materials Project"]}, "unpaired_electrons": {"+2": null, "+1": 1, "0": 2, "-1": 1, "-2": 0}}, "bader_charges": {"method": "Bader's partition of r²SCAN's density in our DFT code, on VASP's structures and spins, in units of e. They are usually much smaller than formal charges.", "by_the_cell's_charge": {"+2": {"guest": 0.87, "nearest_neighbours": [{"element": "N", "count": 5, "mean_charge": -1.89, "in_the_perfect_crystal": -2.4}]}, "+1": {"guest": 0.8, "nearest_neighbours": [{"element": "N", "count": 5, "mean_charge": -1.97, "in_the_perfect_crystal": -2.4}]}, "0": {"guest": 0.65, "nearest_neighbours": [{"element": "N", "count": 4, "mean_charge": -2.0, "in_the_perfect_crystal": -2.42}]}, "−2": {"guest": 0.31, "nearest_neighbours": [{"element": "N", "count": 4, "mean_charge": -2.22, "in_the_perfect_crystal": -2.42}]}}}, "second_code": {"method": "Our DFT code repeated the stable states in r²SCAN as single points on VASP's structures and spins, with its own PAW files and its own energies of the elements. It then searched each for a lower electronic state, with the spin free and the atoms held. The structures, the band edges, any change in a larger supercell and any hydrogen-like estimate are taken from the first calculation, so those aren't checked. For a localised carrier only the closed shell at its structure was repeated, since its energy is taken from that.", "levels_above_valence_band": {"(+2/+1)": {"VASP_eV": 0.36, "dft_eV": 0.37, "difference_as_percent_of_the_gap": 0.1}, "(+1/0)": {"VASP_eV": 1.06, "dft_eV": 1.05, "difference_as_percent_of_the_gap": -0.2}, "(−1/−2)": {"VASP_eV": 2.54, "dft_eV": 2.51, "difference_as_percent_of_the_gap": -0.6}}, "formation_energy_from_the_elements_in_mid_gap": {"VASP_eV": 6.75, "dft_eV": 6.69, "difference_as_percent": -1.0}, "search_by_charge": {"+2": "It found no state more than 0.05 eV lower.", "+1": "It found no state more than 0.05 eV lower.", "0": "It found no state more than 0.05 eV lower.", "−2": "It found no state more than 0.05 eV lower."}}}, "HSE06": {"method": {"name": "HSE06 supercell at one k-point, with the atoms relaxed from where r²SCAN left them after a search in PBEsol, and also from where the other hybrid did, and corrected for its size, with r²SCAN's changes of energy in a larger supercell of 128 atoms", "program": "Our DFT code, after the semilocal runs in VASP 6.6.1, with our own scripts for the search, the relaxations and the size correction", "known_error": "As it's run here, against 33 measured levels of 4d and 5d metals on a site (21 in Si or Ge), this method was 0.12 eV off on average, or 10% of the gap (32% at worst), and mostly too high, where guessing mid-gap is 26% off. Any that it didn't find in the gap (6) count as at its edge. That passed our mark. The tests of the method as it's run here weren't blind: the calculation, and our rules for which values count, were refined after results on those cases had been seen, though nothing was fitted to them. It usually binds a localised hole less deeply than the study in r²SCAN does."}, "values": {"host_band_gap_eV": 5.35, "stable_charges": [4, 3, 1, 0, -1, -2], "transition_levels": [{"charges": "+4/+3", "above_valence_band_eV": 0.3, "below_conduction_band_eV": 5.05}, {"charges": "+3/+1", "above_valence_band_eV": 0.31, "below_conduction_band_eV": 5.03}, {"charges": "+1/0", "above_valence_band_eV": 0.78, "below_conduction_band_eV": 4.56}, {"charges": "0/-1", "above_valence_band_eV": 1.53, "below_conduction_band_eV": 3.82}, {"charges": "-1/-2", "above_valence_band_eV": 2.25, "below_conduction_band_eV": 3.1}], "capture_of_a_carrier": {"charge_before": -1, "captures": "electron", "zero_phonon_line_eV": 3.1, "relaxation_energy_eV": 0.56, "mean_phonon_energy_meV": 79, "huang_rhys_factor": 7.1, "classical_barrier_to_nonradiative_capture_eV": 2.91, "emission_peak_if_radiative_eV": 2.54, "emission_width_at_300_K_eV": 0.52}}}, "DD-RSH-CAM": {"method": {"name": "DD-RSH-CAM supercell at one k-point, with the atoms relaxed from where r²SCAN left them after a search in PBEsol, and also from where the other hybrid did, and corrected for its size, with r²SCAN's changes of energy in a larger supercell of 128 atoms", "program": "Our DFT code, after the semilocal runs in VASP 6.6.1, with our own scripts for the search, the relaxations and the size correction", "known_error": "As it's run here, against 31 measured levels of 4d and 5d metals on a site (21 in Si or Ge), this method was 0.17 eV off on average, or 13% of the gap (32% at worst), and mostly too high, where guessing mid-gap is 25% off. Any that it didn't find in the gap (6) count as at its edge. That passed our mark. It gave no value for 2 more. The tests of the method as it's run here weren't blind: the calculation, and our rules for which values count, were refined after results on those cases had been seen, though nothing was fitted to them. Localised holes have come out over 1 eV too deep, which for Li in MgO is over 150% of the measured depth."}, "values": {"host_band_gap_eV": 6.0, "stable_charges": [4, 1, 0, -1, -2], "further_charges_may_be_stable": true, "transition_levels": [{"charges": "+4/+1", "above_valence_band_eV": 0.86, "below_conduction_band_eV": 5.15}, {"charges": "+1/0", "above_valence_band_eV": 1.39, "below_conduction_band_eV": 4.61}, {"charges": "0/-1", "above_valence_band_eV": 2.02, "below_conduction_band_eV": 3.98}, {"charges": "-1/-2", "above_valence_band_eV": 2.7, "below_conduction_band_eV": 3.31}], "capture_of_a_carrier": {"charge_before": -1, "captures": "electron", "zero_phonon_line_eV": 3.31, "relaxation_energy_eV": 0.57, "mean_phonon_energy_meV": 79, "huang_rhys_factor": 7.2, "classical_barrier_to_nonradiative_capture_eV": 3.28, "emission_peak_if_radiative_eV": 2.74, "emission_width_at_300_K_eV": 0.52}}}}, "formation_energy_from_the_elements_in_mid_gap": {"about": "The guest comes from its element at 0 K, and any atom that it replaces returns to its own, so no compound limits their chemical potentials. The Fermi level is in the middle of HSE06's gap, and each method has its own lowest charge there. The elements have r²SCAN's structures and magnetic orders in each method, but for weak moments and moves worth under 0.05 eV, and any change that r²SCAN found in a larger supercell is added in each. Unless it's noted otherwise, the r²SCAN and rev-vdW-DF2 values are VASP's, shifted by our DFT code's difference from it on single points in r²SCAN. The HSE06 value comes from the same code and supercells as its levels, with no dispersion forces. The rev-vdW-DF2 value comes from single points in VASP on r²SCAN's structures and spins, at each charge within 0.5 eV of the lowest in r²SCAN. HSE06's and rev-vdW-DF2's formation energies haven't been checked against measurements.", "r²SCAN": {"program": "VASP, shifted towards our DFT code", "charge": -2, "energy_eV": 6.69}, "HSE06": {"program": "our DFT code", "charge": -2, "energy_eV": 6.55, "by_charge_with_fermi_level_at_valence_band_top_eV": {"+4": 6.41, "+3": 6.71, "+1": 7.33, "0": 8.12, "−1": 9.64, "−2": 11.89}}, "rev-vdW-DF2": {"program": "VASP, shifted towards our DFT code", "charge": -2, "energy_eV": 6.38}, "agreement": {"on_the_sign": "they agree", "spread_eV": 0.31, "spread_as_percent_of_the_mean_size": 5}}, "explaining_quantities": {"about": "These are for the first supercell, and the charges that came out stable, except those whose energy is only an estimate. Each functional relaxes from the last one's structure, and stops once it's predicted to gain under 8 meV more (16 in r²SCAN, after its first step), so distances may be a few hundredths of an Å off its own minimum, or still the last one's. One k-point can split bonds that should be equal, by as much as 6% for a soft centre in a narrow gap, and so a splitting of that size doesn't show a real distortion. A guest's move off its site may be false too. Orbitals are Kohn–Sham ones at the supercell's one k-point, which misses the band edges, and count from that functional's own valence-band top with no correction for the cell's charge, so they aren't transition levels. The nearest atoms needn't all be bonded.", "host_band_edges_on_r²SCAN's_structure_with_the_mean_potentials_aligned": {"r²SCAN": {"valence_band_top_eV": 0.0, "conduction_band_bottom_eV": 4.67}, "HSE06": {"valence_band_top_eV": -0.62, "conduction_band_bottom_eV": 4.72}}, "host_static_permittivity_in_r²SCAN_principal_values": [8.4, 8.5, 10.1], "r²SCAN": {"moments_and_shares": "within VASP's atomic spheres", "nearest_atoms_of_the_replaced_atom_Å": {"N": [1.87, 1.87, 1.93, 1.95]}, "by_charge": {"+2": {"is_settled": false, "nearest_atoms_Å": {"N": [2.09, 2.09, 2.12, 2.2, 2.46]}, "guest_off_its_site_Å": 0.27, "largest_move_of_a_host_atom_Å": 0.35, "the_cell's_moment_μB": 2, "moment_on_the_guest_μB": 0.31, "highest_filled_orbital": {"eV": -0.04, "percent_on_the_guest": 4}, "lowest_empty_orbital": {"eV": 0.33, "percent_on_the_guest": 20}}, "+1": {"nearest_atoms_Å": {"N": [2.13, 2.14, 2.14, 2.19, 2.44]}, "guest_off_its_site_Å": 0.28, "largest_move_of_a_host_atom_Å": 0.4, "the_cell's_moment_μB": 1, "moment_on_the_guest_μB": 0.16, "highest_filled_orbital": {"eV": 0.19, "percent_on_the_guest": 19}, "lowest_empty_orbital": {"eV": 0.98, "percent_on_the_guest": 26}}, "0": {"nearest_atoms_Å": {"N": [2.14, 2.14, 2.16, 2.25]}, "largest_move_of_a_host_atom_Å": 0.35, "the_cell's_moment_μB": 2, "moment_on_the_guest_μB": 0.41, "highest_filled_orbital": {"eV": 0.58, "percent_on_the_guest": 29}, "lowest_empty_orbital": {"percent_on_the_guest": 33}}, "-1": {"nearest_atoms_Å": {"N": [2.14, 2.14, 2.24, 2.32]}, "guest_off_its_site_Å": 0.1, "largest_move_of_a_host_atom_Å": 0.44, "percent_of_the_trapped_carrier_on_the_guest": 42}, "-2": {"nearest_atoms_Å": {"N": [2.25, 2.26, 2.27, 2.31]}, "guest_off_its_site_Å": 0.16, "largest_move_of_a_host_atom_Å": 0.48, "the_cell's_moment_μB": 0, "highest_filled_orbital": {"eV": 1.15, "percent_on_the_guest": 38}, "lowest_empty_orbital": {"eV": 5.25, "percent_on_the_guest": 10}}}}, "HSE06": {"moments_and_shares": "Hirshfeld's and Voronoi's, in our DFT code", "nearest_atoms_of_the_replaced_atom_Å": {"N": [1.88, 1.88, 1.93, 1.96]}, "by_charge": {"+4": {"nearest_atoms_Å": {"N": [2.05, 2.11, 2.18], "Al": [2.75]}, "guest_off_its_site_Å": 0.7, "largest_move_of_a_host_atom_Å": 2.37, "the_cell's_moment_μB": 0, "highest_filled_orbital": {"eV": 0.1, "percent_on_the_guest": 13}, "lowest_empty_orbital": {"eV": 2.67, "percent_on_the_guest": 15}}, "+3": {"nearest_atoms_Å": {"N": [2.08, 2.12, 2.13], "Al": [2.73]}, "guest_off_its_site_Å": 0.75, "largest_move_of_a_host_atom_Å": 2.23, "the_cell's_moment_μB": 1, "moment_on_the_guest_μB": 0.04, "highest_filled_orbital": {"eV": 0.93, "percent_on_the_guest": 9}, "lowest_empty_orbital": {"eV": 2.78, "percent_on_the_guest": 16}}, "+1": {"nearest_atoms_Å": {"N": [2.1, 2.1, 2.18, 2.18]}, "guest_off_its_site_Å": 0.06, "largest_move_of_a_host_atom_Å": 0.3, "the_cell's_moment_μB": 3, "moment_on_the_guest_μB": 0.59, "highest_filled_orbital": {"eV": -0.03, "percent_on_the_guest": 8}, "lowest_empty_orbital": {"eV": 1.48, "percent_on_the_guest": 19}}, "0": {"nearest_atoms_Å": {"N": [2.13, 2.13, 2.15, 2.24]}, "guest_off_its_site_Å": 0.13, "largest_move_of_a_host_atom_Å": 0.34, "the_cell's_moment_μB": 2, "moment_on_the_guest_μB": 0.46, "highest_filled_orbital": {"eV": 0.55, "percent_on_the_guest": 18}, "lowest_empty_orbital": {"eV": 1.89, "percent_on_the_guest": 23}}, "-1": {"nearest_atoms_Å": {"N": [2.14, 2.14, 2.23, 2.31]}, "guest_off_its_site_Å": 0.1, "largest_move_of_a_host_atom_Å": 0.44, "the_cell's_moment_μB": 1, "moment_on_the_guest_μB": 0.27, "highest_filled_orbital": {"eV": 0.76, "percent_on_the_guest": 21}, "lowest_empty_orbital": {"eV": 2.03, "percent_on_the_guest": 27}}, "-2": {"nearest_atoms_Å": {"N": [2.24, 2.25, 2.25, 2.31]}, "guest_off_its_site_Å": 0.15, "largest_move_of_a_host_atom_Å": 0.47, "the_cell's_moment_μB": 0, "highest_filled_orbital": {"eV": 1.08, "percent_on_the_guest": 26}, "lowest_empty_orbital": {"eV": 6.07, "percent_on_the_guest": 10}}}}, "DD-RSH-CAM": {"moments_and_shares": "Hirshfeld's and Voronoi's, in our DFT code", "nearest_atoms_of_the_replaced_atom_Å": {"N": [1.87, 1.87, 1.94, 1.96]}, "by_charge": {"+4": {"nearest_atoms_Å": {"N": [2.08, 2.14, 2.28], "Al": [2.76]}, "guest_off_its_site_Å": 0.73, "largest_move_of_a_host_atom_Å": 2.45, "the_cell's_moment_μB": 0, "highest_filled_orbital": {"eV": 0.18, "percent_on_the_guest": 15}, "lowest_empty_orbital": {"eV": 3.48, "percent_on_the_guest": 18}}, "+1": {"nearest_atoms_Å": {"N": [2.15, 2.15, 2.2, 2.22]}, "guest_off_its_site_Å": 0.05, "largest_move_of_a_host_atom_Å": 0.33, "the_cell's_moment_μB": 3, "moment_on_the_guest_μB": 0.47, "highest_filled_orbital": {"eV": -0.02, "percent_on_the_guest": 6}, "lowest_empty_orbital": {"eV": 2.56, "percent_on_the_guest": 16}}, "0": {"nearest_atoms_Å": {"N": [2.15, 2.15, 2.18, 2.27]}, "guest_off_its_site_Å": 0.14, "largest_move_of_a_host_atom_Å": 0.38, "the_cell's_moment_μB": 2, "moment_on_the_guest_μB": 0.38, "highest_filled_orbital": {"eV": 0.65, "percent_on_the_guest": 15}, "lowest_empty_orbital": {"eV": 2.89, "percent_on_the_guest": 19}}, "-1": {"nearest_atoms_Å": {"N": [2.15, 2.15, 2.25, 2.33]}, "guest_off_its_site_Å": 0.1, "largest_move_of_a_host_atom_Å": 0.45, "the_cell's_moment_μB": 1, "moment_on_the_guest_μB": 0.24, "highest_filled_orbital": {"eV": 0.83, "percent_on_the_guest": 18}, "lowest_empty_orbital": {"eV": 2.94, "percent_on_the_guest": 24}}, "-2": {"nearest_atoms_Å": {"N": [2.26, 2.26, 2.27, 2.33]}, "guest_off_its_site_Å": 0.14, "largest_move_of_a_host_atom_Å": 0.48, "the_cell's_moment_μB": 0, "highest_filled_orbital": {"eV": 1.05, "percent_on_the_guest": 21}, "lowest_empty_orbital": {"eV": 6.88, "percent_on_the_guest": 8}}}}}, "structure": {"host": {"relaxed_in": "r²SCAN", "relaxed_by": "our DFT code", "cell": {"a": 10.037, "b": 6.322, "c": 7.426, "beta": 132.42}, "sites": [["Sc", "2a", 0, 0, 0], ["Al", "2a", 0.0914, 0, 0.6677], ["Al", "2a", 0.5068, 0, 0.0055], ["Al", "2a", 0.5827, 0, 0.6645], ["Al", "4b", 0.2545, 0.253, 0.5017], ["Al", "4b", 0.3413, 0.2476, 0.1728], ["N", "2a", 0.2063, 0, 1.0004], ["N", "2a", 0.2828, 0, 0.6684], ["N", "2a", 0.7005, 0, 0.0034], ["N", "2a", 0.7621, 0, 0.6476], ["N", "4b", 0.0329, 0.2643, 0.1804], ["N", "4b", 0.4455, 0.2523, 0.5034]], "starting_structure": "an ordered model of a disordered alloy, made by putting other elements into a structure from the Materials Project or the Crystallography Open Database and relaxing it with the learned potential PET-OMat"}, "defect_in_r²SCAN": {"supercell_vectors_Å": [[-5.012, 6.322, 5.48], [5.012, 6.322, -5.48], [-5.026, 6.322, -5.484]], "the_16_nearest_atoms_from_the_guest_by_charge_Å": {"+2, not settled": [["N", -0.42, -1.62, 1.25], ["N", -0.42, 1.62, 1.25], ["N", -0.34, 0.0, -2.1], ["N", 2.19, 0.0, 0.07], ["N", -2.46, 0.0, 0.04], ["Al", -2.23, 0.0, -1.88], ["Al", -2.28, 1.63, 1.08], ["Al", -2.28, -1.63, 1.08], ["Sc", 0.22, -3.18, 0.07], ["Sc", 0.22, 3.18, 0.07], ["Al", 0.29, 1.67, -2.73], ["Al", 0.29, -1.67, -2.73], ["Al", 2.71, 0.0, -1.8], ["Al", 0.32, -1.58, 2.94], ["Al", 0.32, 1.58, 2.94], ["Al", 2.77, -1.6, 1.03]], "+1": [["N", -0.34, 0.0, -2.11], ["N", -0.41, 1.64, 1.31], ["N", -0.41, -1.65, 1.31], ["N", 2.18, 0.0, 0.1], ["N", -2.44, 0.0, 0.08], ["Al", -2.21, 0.0, -1.85], ["Al", -2.25, 1.63, 1.13], ["Al", -2.25, -1.63, 1.13], ["Sc", 0.22, 3.16, 0.1], ["Sc", 0.22, -3.16, 0.1], ["Al", 0.27, 1.66, -2.7], ["Al", 0.27, -1.66, -2.7], ["Al", 2.7, 0.0, -1.76], ["Al", 2.75, -1.58, 1.06], ["Al", 2.76, 1.58, 1.06], ["Al", 0.29, 1.57, 2.99]], "0": [["N", -0.66, -1.6, 1.26], ["N", -0.66, 1.6, 1.26], ["N", -0.58, 0.0, -2.08], ["N", 2.25, 0.0, 0.09], ["N", -2.92, 0.0, 0.07], ["Al", -2.45, 0.0, -1.79], ["Al", 2.54, 0.0, -1.8], ["Sc", 0.0, -3.12, 0.09], ["Sc", -0.01, 3.12, 0.09], ["Al", -2.51, 1.56, 1.07], ["Al", -2.51, -1.56, 1.07], ["Al", 0.04, 1.64, -2.71], ["Al", 0.04, -1.63, -2.71], ["Al", 2.6, -1.61, 1.06], ["Al", 2.6, 1.61, 1.06], ["Al", 0.06, -1.57, 2.93]], "-1": [["N", -0.82, -1.59, 1.17], ["N", -0.83, 1.59, 1.17], ["N", -0.74, 0.0, -2.11], ["N", 2.32, 0.0, 0.02], ["Al", 2.45, 0.0, -1.85], ["Sc", -0.12, -3.09, 0.03], ["Sc", -0.13, 3.1, 0.03], ["Al", 2.51, -1.6, 0.98], ["Al", 2.51, 1.6, 0.98], ["N", -3.14, 0.0, 0.0], ["Al", -2.58, 0.0, -1.83], ["Al", -0.1, -1.6, -2.76], ["Al", -0.1, 1.6, -2.76], ["Al", -2.66, -1.55, 0.98], ["Al", -0.08, -1.56, 2.83], ["Al", -0.08, 1.56, 2.83]], "-2": [["N", -0.89, -1.67, 1.23], ["N", -0.88, 1.68, 1.22], ["N", -0.81, 0.01, -2.12], ["N", 2.31, 0.01, 0.07], ["Al", 2.39, 0.01, -1.8], ["Sc", -0.17, -3.08, 0.07], ["Sc", -0.17, 3.09, 0.07], ["Al", 2.46, -1.59, 1.02], ["Al", 2.46, 1.61, 1.02], ["Al", -0.15, -1.59, -2.71], ["Al", -0.15, 1.61, -2.71], ["Al", -2.64, 0.01, -1.79], ["N", -3.18, 0.01, 0.05], ["Al", -0.14, -1.57, 2.85], ["Al", -0.14, 1.59, 2.85], ["Al", -2.69, -1.55, 1.02]]}}}, "notes": {"on all the methods": ["Charges from +4 to −4 were calculated, in a supercell of 64 atoms whose images lie 9.8 Å apart. There, at one mean-value k-point, away from Γ, VASP relaxed 240 defect structures with PBEsol, and then, with r²SCAN, the best at each charge that the defect held. A relaxation stops, often at its first step in the second functional, once it is predicted to gain under 4 meV more in the first or 8 meV in the second (16 after its first step), and that gain is counted. One that runs out of steps may have up to 50 meV left. The size correction (after Kumagai and Oba) uses a static permittivity of 8.4 to 10.1 by axis. Of the structures in PBEsol, 60 began from random distortions on the reported site, at charges of +4, +3, +2, +1, 0, −1 and −2. Where PBEsol left other forms near the best there, the lowest few were relaxed in r²SCAN too. Last, eleven in PBEsol began from the best structure of a nearby charge. That stage found no clearly lower state that is counted. Since the first supercell's size can decide between close structures, one more of them, at a charge of +4, was relaxed in r²SCAN in a larger one too. So was one that came of relaxing a winner's structure at a nearby charge in the first supercell, at a charge of +3. For the charge +4 such a structure lies 0.47 eV (9% of HSE06's gap) below the earlier choice there, and 0.20 eV above it in the first supercell. It takes that one's place in both cells. For the charge +3 such a structure lies 0.67 eV (13% of HSE06's gap) below the earlier choice there, and 0.13 eV above it in the first supercell. It began from a structure that had won at +4, and takes the earlier one's place in both cells. A structure that was replaced didn't go on to the hybrids, in which it could be the lower. Each of three sites of Al had its own search through the charges. The numbers here are for the site Al2, on which the defect costs least in PBEsol at a charge of −2. Of the five sites that Al has, only three were calculated.", "The levels on the other sites are only for information, and are from r²SCAN's energies in the first supercell, counted from HSE06's valence-band top.", "Only the nearest neighbours are listed, so longer bonds may be left out.", "An element's sites are numbered in the order in which the structure lists them.", "Every value leaves out spin–orbit coupling, which in r²SCAN hardly changes the host's gap.", "The host was relaxed with its symmetry kept. On a coarser k-mesh that both codes took, VASP's gap with the supercell's PAW files differs from our DFT code's in HSE06 by −0.011 eV (−0.2%), and in DD-RSH-CAM by −0.051 eV (−0.8%). The conduction-band bottom is set by our DFT code's gap, so depths below it from VASP's cells would change by as much against VASP's own.", "DD-RSH-CAM's share of exact exchange comes from the electronic permittivity in r²SCAN, and wasn't made self-consistent. Fitted to the screening in the random-phase approximation on r²SCAN's bands, its inverse range is 1.42 Å⁻¹.", "The search can still miss a lower structure. In 91 settled defects of a random sample, twelve further random starting structures at each charge that they held lowered the least energy at some Fermi level by over 0.1 eV in 11, in r²SCAN's first supercell. The median of those falls was 0.4 eV (17% of the gap), and the largest 1.9 eV. Counting unstable charges too, 27 of 424 states fell by over 0.1 eV. This record's values include no such further random structures.", "To scale any error here, 0.1 eV is 1.9% of this crystal's gap in HSE06. The tests and other runs of ours that the methods' notes cite mostly used earlier builds of the programs."], "on r²SCAN": ["Aligned by the mean electrostatic potential, HSE06's valence-band top lies 0.62 eV below r²SCAN's, and its conduction-band bottom 0.05 eV above r²SCAN's, whose gap is 4.67 eV with the supercell's settings. Unless it is said below, a deep level stays put while those edges move, so its depth changes by that edge's shift.", "With r²SCAN, VASP also relaxed the states that are stable or nearly so in a larger supercell, of 128 atoms whose images lie 11.9 Å apart, and corrected them likewise. That changed their energies by +0.30 eV at +4, +0.06 eV at +3, +0.02 eV at +2, +0.05 eV at +1, +0.01 eV at 0, +0.14 eV at −1, +0.11 eV at −1 with the hole trapped and +0.22 eV at −2. The results include those changes, while the structures and the relaxation that follows a capture are the first cell's. Any other charge takes the change of the nearest one that was repeated without a trapped carrier, or of that one's earlier structure where the larger cell chose another. Counting from the valence-band top, and with the structures that the larger cell chose, the first cell alone gave (+4/+2) at 0.04 eV; (+2/+1) at 0.34 eV; (+1/0) at 1.10 eV; (0/−1) unsettled at 1.66 eV; (−1/−2) at 2.44 eV. A still larger cell might move (−1/−2) and the formation energy by up to as much again, either way.", "The level (0/−1) isn't settled, since if the localised hole comes out too deep, it comes out too near the valence band. The crossing (0/−2) doesn't depend on that, and lies 2.15 eV above the valence-band top. At the level (−1/−2) the hole is localised on and around one Ag (one with 4 N neighbours). Its energy is taken from the orbital that it empties, in the distorted cell with that orbital filled, since r²SCAN would spread it out, and moves with the valence-band top from r²SCAN to HSE06.", "At a charge of −2, it has 4 N at 2.25 to 2.31 Å, where Al had 4 N at 1.87 to 1.95 Å. At a charge of 0, with two unpaired electrons and 73% of the atoms' spin on one Ag and three N, it has 4 N at 2.14 to 2.25 Å, where Al had 4 N at 1.87 to 1.95 Å. At a charge of +1, with one unpaired electron and 73% of the atoms' spin on two N and one Ag, it has 5 N at 2.13 to 2.44 Å, where Al had 4 N at 1.87 to 1.95 Å, and lies 0.3 Å off the site. At a charge of +2, with two unpaired electrons and 72% of the atoms' spin on three N and one Ag, it has 5 N at 2.09 to 2.46 Å, where Al had 4 N at 1.87 to 1.95 Å, and lies 0.3 Å off the site. At a charge of −1 the defect has the localised hole. 42% of its orbital is on one Ag, with 35% in all on two N nearby. The Ag's 4 bonds to N, of 2.25 to 2.31 Å, change by between −0.12 and +0.01 Å.", "These energies put the crystal 84 meV per atom above its competing phases of other formulas, so it is taken as level with them, which narrows the chemical potentials' range or fixes them.", "The following capture's numbers are only for information, and aren't settled, since the carrier is loosely trapped, and in an earlier test in GaN such a one's emission came out 0.8 eV too low, or 23% of its gap. At a charge of −1 the defect can capture an electron from the conduction-band bottom, which frees 2.80 eV. The atoms then move, by 1.0 amu^½ Å in mass-weighted distance, and give 0.52 eV to phonons, so the emission peaks at 2.29 eV. Of that relaxation, 0.23 eV is the correction for the cell's size, mostly for the ions' polarisation beyond it. The motion and its forces are only those within the cell. By the forces that set off that motion, the phonons' mean energy is 79 meV, and so the Huang–Rhys factor is 6.5. That makes the band 0.48 eV wide at half its height in the cold, and 0.50 eV at 300 K. The two states' parabolas cross 2.5 eV up, which is the classical barrier to capture without light. Any error in HSE06's gap passes into these energies.", "Where Ag has a partly filled d or f shell, its levels are less sure, since r²SCAN misplaces such a shell. The spin isn't settled, since in the first supercell, with no unpaired electrons the charge of +2 lies only about 0.15 eV higher than with two.", "By this method a hole also traps itself in the perfect crystal, by 0.40 eV, so no more than the rest of its depth binds it to the defect.", "These numbers aren't settled, and are only for information. Counted from the valence-band top, the runs put the level (0/−1) at 1.77 eV.", "With the Fermi level at the valence-band top, the formation energy is 16.20 eV at a charge of −3 and 22.07 eV at −4. By these runs those charges are never stable, and in a larger cell the defect may not keep them.", "N₂ is taken as no richer than at 1000 K and 1 bar, and all else is at 0 K. With the Fermi level less than 0.44 eV below the conduction-band bottom its energy is below zero, so it would form until it had pushed the Fermi level back. No growth is in equilibrium with so unstable a crystal. ", "At a charge of +3, where it isn't stable, the last carriers may be the band's own, which only so small a cell holds near the defect. The size correction reaches 3.8 eV in the first supercell, so the energy at a charge of +4 and +3 is less sure. The level (+2/+1) lies inside r²SCAN's own valence band, and would leave the gap if it moved with that edge to HSE06's. In GaN, two holes that spread as far over their neighbours as this one still came out about 0.2 eV too deep, or 6% of its gap, in the larger supercell. By this method, the last hole at a charge of +2 is bound hardly more deeply, if at all, than one that traps itself in the perfect crystal, which gains 0.40 eV with its self-interaction avoided. So it may belong or pass to the host, and that charge may not be stable. HSE06 often makes so wide a gap too narrow, by a few tenths of an eV or, in the widest, by over 2 eV, so levels may lie further from one edge or both than is given, and one just inside the true gap may be missed. The edges' error also passes into the formation energies of charged states, and of those with a shallow or localised carrier.", "The chemical potentials rest on energies at 0 K in r²SCAN, by our DFT code, of the elements, the host and any competing phases, each relaxed within its symmetry and searched for lower magnetic states in small cells. Those phases were picked from lists of known and predicted crystals by earlier calculations and learned potentials' estimates, so one may have been missed. Unmeasured cells that seem to be only the host with a little of the guest weren't counted."], "on HSE06": ["Our DFT code then relaxed the perfect cell and 13 of the defect's structures in HSE06, on the same lattice. The perfect cell's atoms moved by up to 0.01 Å, which gained 0.01 eV, and the defect's structures were given the same moves beforehand. The valence-band top and the gap of 5.35 eV are HSE06's by our DFT code for the crystal's own cell, whose atoms were relaxed likewise, but on a k-mesh and with its symmetry kept. That hardly changed the gap.", "At each structure's end our DFT code searched for a lower electronic state, with the net spin free. The atoms were held in that search, so it can miss a state that is lower only once they have moved. For the states that count it found none more than 0.03 eV lower.", "At a charge of +1 the defect was also relaxed from the structure and spin that it has in DD-RSH-CAM, which gave the state that counts, whose gain on relaxing is from there.", "With r²SCAN, VASP also relaxed the states that are stable or nearly so in a larger supercell, of 128 atoms whose images lie 11.9 Å apart, and corrected them likewise. That changed their energies by +0.30 eV at +4, +0.06 eV at +3, +0.02 eV at +2, +0.05 eV at +1, +0.01 eV at 0, +0.11 eV at −1 and +0.22 eV at −2. HSE06 wasn't run in that cell, and its energies at those charges are given the same changes. A still larger cell might move a level by up to as much again, either way. Any other charge takes the change of the nearest one that was repeated without a trapped carrier, or of that one's earlier structure where the larger cell chose another. Where its own hole is spread and not trapped, that state takes the change of the one without it.", "As the Fermi level rises through the gap, the defect's charge goes from +4 to +3, then +1, then 0, then −1, then −2. (+4/+3) lies 0.30 eV above the valence-band top and 5.05 eV below the conduction-band bottom. (+3/+1) lies 0.31 eV above the valence-band top and 5.03 eV below the conduction-band bottom. It takes more than one electron at once (negative U), and there the charge +2 lies 0.27 eV higher. (+1/0) lies 0.78 eV above the valence-band top and 4.56 eV below the conduction-band bottom. (0/−1) lies 1.53 eV above the valence-band top and 3.82 eV below the conduction-band bottom. (−1/−2) lies 2.25 eV above the valence-band top and 3.10 eV below the conduction-band bottom.", "Counting from the valence-band top, the study from r²SCAN's energies, in the same gap, has (+2/+1) at 0.36 eV; (+1/0) at 1.06 eV; (0/−1) unsettled at 1.77 eV; (−1/−2) at 2.54 eV. That study's energy at a charge of −1 isn't plain r²SCAN's, whose self-interaction tends to spread a carrier. The trapped hole's energy is taken from its orbital, as calculated in the same structure without that carrier.", "At a charge of −2, it has 4 N at 2.24 to 2.31 Å, where Al had 4 N at 1.88 to 1.95 Å. At a charge of −1, with one unpaired electron and 76% of the atoms' spin on one Ag and two N, it has 4 N at 2.14 to 2.31 Å, where Al had 4 N at 1.88 to 1.95 Å. At a charge of 0, with two unpaired electrons and 72% of the atoms' spin on one Ag and three N, it has 4 N at 2.13 to 2.24 Å, where Al had 4 N at 1.88 to 1.95 Å. At a charge of +1, with three unpaired electrons and 77% of the atoms' spin on one Ag and four N, it has 4 N at 2.10 to 2.18 Å, where Al had 4 N at 1.88 to 1.95 Å. At a charge of +3, with one unpaired electron and 73% of the atoms' spin on two N, it has 3 N at 2.08 to 2.13 Å, where Al had 4 N at 1.88 to 1.95 Å (of which 1 N is now 2.86 Å away), and lies 0.8 Å off the site, and one N atom has moved 2.2 Å off its site, and two N have formed a bond of 1.20 Å.", "The defect's own relaxation in HSE06 gained 0.25 eV at +4, 0.25 eV at +3, 0.10 eV at +2, 0.03 eV at +1, 0.01 eV at 0, 0.01 eV at −1, 0.01 eV at −2, 0.01 eV at −3 and 0.02 eV at −4. With self-interaction taken out, the study in r²SCAN traps a hole 2.54 eV from the valence-band top, at a charge of −1. Methods can differ by half an eV or more on such a carrier, even on one structure.", "At a charge of −1 the defect can capture an electron from the conduction-band bottom, which frees 3.10 eV. The atoms then move, by 0.9 amu^½ Å in mass-weighted distance, and give 0.56 eV to phonons, so the emission peaks at 2.54 eV. Of that relaxation, 0.24 eV is the correction for the cell's size, mostly for the ions' polarisation beyond it. The motion and its forces are only those within the cell. By the forces that set off that motion, the phonons' mean energy is 79 meV, and so the Huang–Rhys factor is 7.1. That makes the band 0.49 eV wide at half its height in the cold, and 0.52 eV at 300 K. The two states' parabolas cross 2.9 eV up, which is the classical barrier to capture without light. Any error in HSE06's gap passes into these energies. Stiff modes rule the phonons' mean energy, so the Huang–Rhys factor is a lower bound. This isn't the light of a transition within Ag's own d or f shells, which wasn't calculated. This hybrid's light, as it's calculated here, wasn't checked against measurement.", "Where Ag has a partly filled d or f shell, its levels are less sure, since its starting structures and spins come from semilocal functionals, and a hybrid too can misplace such a shell. That near the valence-band top, and at so high a charge, (+4/+3) may not lie in the gap at all, given the error of the correction for the cell's size.", "In the study in r²SCAN, the last hole at a charge of +4 and +3 is bound hardly more deeply, if at all, than one that traps itself in the perfect crystal, which gains 0.40 eV with its self-interaction avoided. So it may belong or pass to the host, and those charges may not be stable. HSE06 often makes so wide a gap too narrow, by a few tenths of an eV or, in the widest, by over 2 eV, so levels may lie further from one edge or both than is given, and one just inside the true gap may be missed.", "The search can miss holes that are trapped on separate anions, and the hybrid was given a further start for them only where its notes say so, on one choice of atoms. So a state with several holes may lie lower than any here, by some tenths of an eV or more, which would move or add levels on the valence band's side."], "on DD-RSH-CAM": ["Our DFT code then relaxed the perfect cell and 13 of the defect's structures in DD-RSH-CAM, on the same lattice. The perfect cell's atoms moved by up to 0.01 Å, which gained 0.01 eV, and the defect's structures were given the same moves beforehand. The valence-band top and the gap of 6.00 eV are DD-RSH-CAM's by our DFT code for the crystal's own cell, whose atoms were relaxed likewise, but on a k-mesh and with its symmetry kept. That hardly changed the gap. DD-RSH-CAM's share of exact exchange falls from 100% at short range to 22% at long range, which is the inverse of the crystal's electronic permittivity, and is half way between at 0.3 Å.", "At each structure's end our DFT code searched for a lower electronic state, with the net spin free. The atoms were held in that search, so it can miss a state that is lower only once they have moved. At a charge of +1 the state that counts is that search's, with three unpaired electrons, and lies 0.15 eV below the state with one unpaired electron from which the search began, which is part of its gain on relaxing.", "At a charge of +1 the defect was also relaxed from the structure and spin that it has in HSE06, which gave no clearly lower state that it holds tightly.", "With r²SCAN, VASP also relaxed the states that are stable or nearly so in a larger supercell, of 128 atoms whose images lie 11.9 Å apart, and corrected them likewise. That changed their energies by +0.30 eV at +4, +0.06 eV at +3, +0.02 eV at +2, +0.05 eV at +1, +0.01 eV at 0, +0.11 eV at −1 and +0.22 eV at −2. DD-RSH-CAM wasn't run in that cell, and its energies at those charges are given the same changes. A still larger cell might move a level by up to as much again, either way. Any other charge takes the change of the nearest one that was repeated without a trapped carrier, or of that one's earlier structure where the larger cell chose another. Where its own hole is spread and not trapped, that state takes the change of the one without it.", "As the Fermi level rises through the gap, the defect's charge goes from +4 to +1, then 0, then −1, then −2. (+4/+1) lies 0.86 eV above the valence-band top and 5.15 eV below the conduction-band bottom. It takes more than one electron at once (negative U), and there the charge +3 lies 0.00 eV higher and +2 lies 0.43 eV higher. (+1/0) lies 1.39 eV above the valence-band top and 4.61 eV below the conduction-band bottom. (0/−1) lies 2.02 eV above the valence-band top and 3.98 eV below the conduction-band bottom. (−1/−2) lies 2.70 eV above the valence-band top and 3.31 eV below the conduction-band bottom.", "Counting from the valence-band top, the study from r²SCAN's energies, in HSE06's gap of 5.3 eV, has (+2/+1) at 0.36 eV; (+1/0) at 1.06 eV; (0/−1) unsettled at 1.77 eV; (−1/−2) at 2.54 eV. That puts (+2/+1) 4.98 eV, (+1/0) 4.29 eV and (−1/−2) 2.80 eV below HSE06's conduction-band bottom. That study's energy at a charge of −1 isn't plain r²SCAN's, whose self-interaction tends to spread a carrier. The trapped hole's energy is taken from its orbital, as calculated in the same structure without that carrier.", "At a charge of −2, it has 4 N at 2.26 to 2.33 Å, where Al had 4 N at 1.87 to 1.96 Å. At a charge of −1, with one unpaired electron and 79% of the atoms' spin on two N and one Ag, it has 4 N at 2.15 to 2.33 Å, where Al had 4 N at 1.87 to 1.96 Å. At a charge of 0, with two unpaired electrons and 77% of the atoms' spin on three N and one Ag, it has 4 N at 2.15 to 2.27 Å, where Al had 4 N at 1.87 to 1.96 Å. At a charge of +1, with three unpaired electrons and 79% of the atoms' spin on four N and one Ag, it has 4 N at 2.15 to 2.22 Å, where Al had 4 N at 1.87 to 1.96 Å. At a charge of +4, it has 3 N at 2.08 to 2.28 Å, where Al had 4 N at 1.87 to 1.96 Å (of which 1 N is now 2.88 Å away), and lies 0.7 Å off the site, and one N atom has moved 2.4 Å off its site, and two N have formed a bond of 1.10 Å.", "The defect's own relaxation in DD-RSH-CAM gained 0.50 eV at +4, 0.49 eV at +3, 0.22 eV at +2, 0.33 eV at +1, 0.03 eV at 0, 0.01 eV at −1, 0.01 eV at −2, 0.02 eV at −3 and 0.04 eV at −4. With self-interaction taken out, the study in r²SCAN traps a hole 2.54 eV from the valence-band top, at a charge of −1. Methods can differ by half an eV or more on such a carrier, even on one structure.", "At a charge of −1 the defect can capture an electron from the conduction-band bottom, which frees 3.31 eV. Of that relaxation, 0.24 eV is the correction for the cell's size, mostly for the ions' polarisation beyond it. The motion and its forces are only those within the cell. By the forces that set off that motion, the phonons' mean energy is 79 meV, and so the Huang–Rhys factor is 7.2. That makes the band 0.50 eV wide at half its height in the cold, and 0.52 eV at 300 K. The two states' parabolas cross 3.3 eV up, which is the classical barrier to capture without light. Any error in DD-RSH-CAM's gap passes into these energies. Stiff modes rule the phonons' mean energy, so the Huang–Rhys factor is a lower bound. This isn't the light of a transition within Ag's own d or f shells, which wasn't calculated. This hybrid's light, as it's calculated here, wasn't checked against measurement.", "Where Ag has a partly filled d or f shell, its levels are less sure, since its starting structures and spins come from semilocal functionals, and a hybrid too can misplace such a shell.", "In the study in r²SCAN, the last hole at a charge of +4 is bound hardly more deeply, if at all, than one that traps itself in the perfect crystal, which gains 0.40 eV with its self-interaction avoided. So it may belong or pass to the host, and that charge may not be stable.", "The search can miss holes that are trapped on separate anions, and the hybrid was given a further start for them only where its notes say so, on one choice of atoms. So a state with several holes may lie lower than any here, by some tenths of an eV or more, which would move or add levels on the valence band's side.", "No charge more positive than +4 was calculated, though it may reach one, so a level may be missing, and the formation energy too high."]}, "run_times": ["HSE06 single point, with a search for lower states, in our DFT code, 2 runs (64 atoms): 71 to 113 s each on 8 vCPUs (AMD EPYC, Intel Xeon).", "HSE06 relaxation, with a search for lower states, in our DFT code, 14 runs (64 atoms): 65 to 1,111 s each on 8 vCPUs (AMD EPYC, Intel Xeon).", "HSE06 band edges of the host in our DFT code (16 atoms): 15 s on 16 vCPUs (AMD EPYC).", "HSE06 relaxation of the host's own cell in our DFT code (16 atoms): 73 s on 8 vCPUs (Intel Xeon).", "HSE06 band edges of the host in our DFT code (16 atoms): 43 s on 8 vCPUs (AMD EPYC).", "DD-RSH-CAM single point, with a search for lower states, in our DFT code, 2 runs (64 atoms): 176 to 198 s each on 8 vCPUs (AMD EPYC, Intel Xeon).", "DD-RSH-CAM relaxation, with a search for lower states, in our DFT code, 14 runs (64 atoms): 95 to 5,669 s each on 8 vCPUs (AMD EPYC, Intel Xeon).", "DD-RSH-CAM band edges of the host in our DFT code (16 atoms): 23 s on 16 vCPUs (AMD EPYC).", "DD-RSH-CAM relaxation of the host's own cell in our DFT code (16 atoms): 127 s on 8 vCPUs (Intel Xeon).", "DD-RSH-CAM band edges of the host in our DFT code (16 atoms): 192 s on 8 vCPUs (Intel Xeon).", "HSE06 single point of a reference in our DFT code, 2 runs (1 atoms): 12 to 20 s each on 8 vCPUs (AMD EPYC).", "r²SCAN single point, with a search for lower states, in our DFT code, 6 runs (64 atoms): 20 to 220 s each on 8 vCPUs (AMD EPYC, Intel Xeon).", "r²SCAN single point of a reference in our DFT code, 2 runs (1 atoms): 3 to 7 s each on 8 vCPUs (AMD EPYC)."]}